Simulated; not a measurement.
{"formula": "Rb3TlMn2Br8", "space_group": "P-3m1", "property": "magnetic ground state among collinear orders", "method": {"name": "r²SCAN+U+rVV10 (U = 1.7 eV on Mn)", "program": "dft", "known_error": "On oxides and halides with a U in our tests, it told rightly whether a magnet has a net moment or is an antiferromagnet in 158 of 184, missed measured ordered moments by 0.3 μB on average, and gave an order to 10 of 11 that really have none. Its competing phases and elements may have used any of our builds. Put on one zero, their energies agreed within 0.13 meV per atom in nine of ten, but about one magnetic run in fifty ended in another state."}, "notes": ["The moments are spins alone, and a site's is that within a sphere whose radius is about 0.4 of its atom's shortest bond.", "The values with spin–orbit coupling rest on a further run, with no atom moved and the spins started along c. All the others leave it out.", "In our tests on five chlorides and bromides, the gap in r²SCAN with a U was up to 1.5 eV too narrow.", "With spin–orbit coupling a gap in r²SCAN+U+rVV10 is usually too narrow, so it needn't be nearer the real one than the gap without."], "caution": "Some of these results are doubtful; see the notes after them.", "values": {"magnetic_order": "antiferromagnetic", "kind_of_order_is_decided_in_this_method": true, "net_moment_μB_per_formula_unit": 0.0, "site_moments_μB": {"Mn": [4.36, -4.36]}, "with_spin_orbit": {"sizes_of_spin_moments_μB": {"Mn": 4.36}}, "without_it_on_the_same_k_points": {"sizes_of_spin_moments_μB": {"Mn": 4.36}}, "list_of_orders": [{"order": "the ground state's order (spins opposed in all of the Mn–Mn pairs at 5.67 Å and all at 7.88 Å)", "energy_meV_per_magnetic_atom": -1.5}, {"order": "spins opposed in 2/3 of the Mn–Mn pairs at 5.67 Å and 1/3 at 7.88 Å", "energy_meV_per_magnetic_atom": -1.5}, {"order": "spins opposed in 1/3 of the Mn–Mn pairs at 5.67 Å and 1/3 at 7.88 Å", "energy_meV_per_magnetic_atom": -1.5}, {"order": "spins opposed in none of the Mn–Mn pairs at 5.67 Å and all at 7.88 Å", "energy_meV_per_magnetic_atom": -1.4}, {"order": "parallel spins", "energy_meV_per_magnetic_atom": 0}]}, "structure": {"cell": {"a": 7.913, "c": 9.783}, "sites": [["Rb", "1a", 0, 0, 0], ["Rb", "2d", "1/3", "2/3", 0.4091], ["Tl", "1b", 0, 0, 0.5], ["Mn", "2d", "1/3", "2/3", 0.8281], ["Br", "2d", "1/3", "2/3", 0.0768], ["Br", "6i", 0.17, 0.83, 0.7109]], "relaxed_in": "r²SCAN+U+rVV10 (U = 1.7 eV on Mn)", "starting_structure": "a calculated one from the Alexandria database"}, "ground_state": {"method": "r²SCAN+U+rVV10", "program": "dft", "energy_above_hull_meV_per_atom": 96}, "notes_on_the_results": {"notes": ["By their coarse meshes of k-points, the list's energies can be several meV off.", "Spins are opposed in all of the Mn–Mn pairs at 5.67 Å and in all at 7.88 Å. The spins form alternating (001) layers, 3.4 to 6.4 Å apart.", "This is the lowest state found from eight collinear starts. The list's distances and energies, per Mn, are from rougher runs with fewer k-points, on the structure relaxed from parallel spins. With the full k-points, and relaxed only where that promised a gain, this state lies 1.5 meV per Mn below parallel spins. Relaxing this order promised next to no gain, so its structure is the one to which the parallel start relaxed. The list leaves out further states, from −1.1 up."]}}